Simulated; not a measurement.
{"formula": "Mg2SiO4", "space_group": "Pnma", "property": "core-level shift in X-ray photoemission", "of": {"line": "O 1s", "reference": "IrO₂, in space group 136"}, "method": {"name": "r²SCAN without spin–orbit coupling, with a core electron taken out of one atom in a supercell of 112 atoms, and the valence electrons relaxed (ΔSCF). Our own script subtracts the reference crystal's result", "program": "VASP 6.6.1, with our DFT code and pydefect 0.10.1 for a charged supercell's images", "known_error": "In our tests on 16 lines of oxides with a gap, 11 shifts were 0.4 to 1.5 eV above the measured ones, by 1.1 on average, and the others, which were Ti's and those of the narrow-gap Bi₂O₂Se, were up to 0.8 below them."}, "notes": ["The hole leaves the supercell charged. The screening part includes a correction of +0.73 eV for its periodic images, with the electrons' permittivity of 2.7 to 2.8 that our DFT code gives in r²SCAN.", "Counted from the valence band's top, as the known error's measurements of such crystals are too, a shift tells as much of that top as of the atom's charge. Counted from the Fermi level, as most spectra are, the line would lie higher by up to that top's real distance from the conduction band. The top is r²SCAN's, whose error differs between kinds of state, so a small shift between two crystals with unlike tops may be the functional's.", "The sites of O are numbered as the structure lists them, and a value without a site is the mean over its atoms.", "A positive shift is a higher binding energy than the reference's. The initial-state part is from the level's depth in the ground state, and the screening part is positive where the hole is screened less well than in the reference. Satellites, vibrations and surfaces are left out.", "The level's depth is from the crystal's own cell, and the screening part from two runs of the supercell with the same settings, with the hole and without. There the hole's atom is a species of its own, and the others may have softer PAW files.", "The reference was calculated at its measured structure.", "The remaining notes are on the crystal's structure and ground state.", "The gap in r²SCAN is typically 20 to 30% too narrow, by our tests."], "caution": "The crystal's structure or ground state is in some doubt; see the notes after the results.", "structure": {"cell": {"a": 10.184, "b": 5.974, "c": 4.752}, "sites": [["Mg", "4a", 0, 0, 0], ["Mg", "4c", 0.2232, 0.25, 0.4913], ["Si", "4c", 0.4062, 0.25, 0.9259], ["O", "4c", 0.0535, 0.25, 0.7221], ["O", "4c", 0.4085, 0.25, 0.2659], ["O", "8d", 0.163, 0.5326, 0.2764]], "relaxed_in": "r²SCAN", "starting_structure": "a measured one from the Crystallography Open Database"}, "values": {"binding_energy_from_the_valence_band_top_eV": 528.87, "binding_energy_shift_eV": -1.13, "initial_state_part_eV": -4.03, "screening_part_eV": 2.89, "binding_energy_from_the_valence_band_top_by_site_eV": {"O1": 528.86, "O2": 529.15, "O3": 528.72}, "binding_energy_shift_by_site_eV": {"O1": -1.14, "O2": -0.85, "O3": -1.28}, "initial_state_part_by_site_eV": {"O1": -4.06, "O2": -3.75, "O3": -4.15}, "screening_part_by_site_eV": {"O1": 2.93, "O2": 2.91, "O3": 2.87}, "counted_from": "the valence band's top", "reference_counted_from": "the Fermi level"}, "ground_state": {"method": "r²SCAN", "program": "our DFT code", "energy_above_hull_meV_per_atom": 0, "magnetic_order": "none"}, "notes_on_the_results": {"notes": ["The remaining notes are on the crystal's structure and ground state.", "Only estimates put some other structures of this formula higher, so one may still be lower. They rest partly on a stored DFT result in ABINIT's r²SCAN, shifted by a fit to the scale of our DFT code's r²SCAN, and partly on structures that a learned potential relaxed, and DFT didn't."]}, "run_times": {"this_property": ["Our DFT code, r²SCAN DFPT permittivity and Born charges with their ground state (28 atoms, 36 k-points, further k-points of its own for the field's response): 21 s on 16 vCPUs (AMD EPYC).", "pydefect, image-charge correction: 2 s on 4 vCPUs (Intel Xeon).", "Its runs, timed or not, include those on its reference."]}}